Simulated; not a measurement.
{"formula": "NbCo2", "space_group": "Fd-3m", "property": "Raman spectrum", "method": {"name": "harmonic modes at Γ, from force constants by displacements in r²SCAN", "program": "The DFT code, with our own scripts for the modes and their symmetries", "known_error": "In our tests on 8 metals, half of 23 measured Raman lines were met within 2.1%, but three were 13 to 15% off."}, "notes": ["The lines' areas aren't calculated.", "Scattering by magnons is left out.", "The k-points can move a metal's low modes far: in our tests a denser mesh raised one by half in one metal, and made a large imaginary one real in another.", "The remaining notes are on the crystal's structure and ground state.", "r²SCAN puts the magnetic metals Cr, Fe and Co too low in energy beside many of their compounds, so one that has been made can seem unstable, most of all where that element is among its competing phases.", "r²SCAN can give a metal moments that are too large, or that the real one lacks, and can choose the wrong order."], "caution": "Some of these results are doubtful; see the notes after them.", "structure": {"origin_choice": 2, "cell": {"a": 6.778}, "sites": [["Nb", "8a", 0.125, 0.125, 0.125], ["Co", "16d", 0.5, 0.5, 0.5]], "relaxed_in": "r²SCAN", "starting_structure": "a measured one from the Crystallography Open Database"}, "values": {"lines_allowed_by_symmetry": 1, "strongest_line_cm-1": 169, "strongest_line_percent_of_area": null, "strongest_line_efficiency_1e-9_per_cm_per_sr": null, "total_efficiency_1e-9_per_cm_per_sr": null, "lines": [{"frequency_cm-1": 169, "symmetry": "T2g", "kinetic_energy_and_motion": "Nb 100%"}], "optical_modes_by_where_symmetry_allows_them": {"Raman": "T2g", "infrared": "2T1u", "neither Raman nor infrared": "A2u + Eu + T2u"}}, "ground_state": {"method": "r²SCAN", "program": "dft", "energy_above_hull_meV_per_atom": 15, "magnetic_order": "ferromagnetic"}, "notes_on_the_results": {"notes": ["In r²SCAN the crystal has no gap, so any laser would be in resonance.", "A separate calculation of its harmonic spectrum, by frozen waves, found no imaginary mode at its own wavevectors."]}, "run_times": {"this_property": ["r²SCAN finite-difference Γ-point phonons with their ground state (6 atoms, 11×11×11 k-mesh, spin-polarised): 78 s on 16 vCPUs (AMD EPYC)."]}}